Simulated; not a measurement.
{"formula": "Sr6Pd3Ga", "space_group": "P2_1/m", "property": "Bader charges", "method": {"name": "r²SCAN, with Bader's analysis of the density", "program": "our DFT code", "known_error": "In our tests on over 100 crystals, our DFT code's and VASP's mean charges of an element differed by 0.01 e in the median, and by about 0.3 e at most, in perchlorates, where our DFT code's match a calculation with all the electrons."}, "notes": ["Sites are numbered by element in the order of the structure's list, and are given only where an element's atoms differ by 0.05 e or more.", "A Bader charge is not an oxidation state: in a salt it's usually smaller, and in an alloy it also counts how the atoms share the space.", "Our own script averages the atoms' charges, and gives any maximum of the density on a bond between two like atoms of a non-metal or metalloid to those atoms.", "Electrons between the atoms, as in an electride, count as an atom's unless the density has a maximum there."], "values": {"mean_charges_e": {"Sr": 1.17, "Pd": -1.84, "Ga": -1.49}, "charges_of_unlike_sites_e": {"Sr1": 1.01, "Sr2": 1.13, "Sr3": 1.25, "Sr4": 1.15, "Sr5": 1.28, "Sr6": 1.2, "Pd1": -1.94, "Pd2": -1.56, "Pd3": -2.02}, "mean_basin_volumes_Å3": {"Sr": 26.8, "Pd": 45.8, "Ga": 46.1}}, "structure": {"cell": {"a": 11.186, "b": 4.436, "c": 14.889, "beta": 111.18}, "sites": [["Sr", "2e", -0.0041, 0.25, 0.3875], ["Sr", "2e", 0.0635, 0.25, 0.9074], ["Sr", "2e", 0.3754, 0.25, 0.5835], ["Sr", "2e", 0.6503, 0.25, 0.1752], ["Sr", "2e", 0.6617, 0.25, 0.9064], ["Sr", "2e", 0.7528, 0.25, 0.6781], ["Pd", "2e", 0.1736, 0.25, 0.1601], ["Pd", "2e", 0.4133, 0.25, 0.9743], ["Pd", "2e", 0.8224, 0.25, 0.5], ["Ga", "2e", 0.4158, 0.25, 0.2686]], "relaxed_in": "r²SCAN", "starting_structure": "a calculated one from the Alexandria database"}, "ground_state": {"method": "r²SCAN", "program": "our DFT code", "energy_above_hull_meV_per_atom": 82, "magnetic_order": "none"}, "run_times": {"this_property": ["Our DFT code, r²SCAN single point with Bader charges (20 atoms, 144 k-points): 79 s on 16 vCPUs (Intel Xeon)."]}}